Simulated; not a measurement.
{"formula": "LiTaO3", "space_group": "R3c", "property": "band gap", "method": {"name": "HSE06, without phonons or spin–orbit coupling, but for the values that name the coupling", "program": "dft", "known_error": "In our tests on 35 oxides of early transition metals to which it gave over 4 eV, HSE06's gap was always wider than the measured one, mostly an edge of absorption, by 1.0 eV on average."}, "notes": ["HSE06's band edges were sought on its k-mesh, at points where the ground state's bands lie at or near their edges, and where its own levels pointed to a narrower gap. So a place that symmetry doesn't fix is usually taken from those bands, and is only rough.", "The change that spin–orbit coupling makes to the gap is from HSE06 made self-consistent with it.", "Coordinates of k are in the reciprocal axes of the conventional cell."], "caution": "The crystal's structure or ground state is in some doubt; see the notes after the results.", "structure": {"cell": {"a": 5.137, "c": 13.801}, "sites": [["Li", "6a", 0, 0, 0], ["Ta", "6a", 0, 0, 0.2169], ["O", "18b", 0.0472, 0.3437, 0.2857]], "relaxed_in": "r²SCAN", "starting_structure": "a measured one from the Crystallography Open Database"}, "values": {"band_gap_eV": 5.43, "gap_type": "indirect, but nearly direct", "valence_top_at": "near k = (0.01, 0.03, 0.47)", "conduction_bottom_at": "Γ", "least_direct_gap_eV": 5.45, "least_direct_gap_at": "Γ", "band_gap_with_spin_orbit_eV": 5.31, "least_direct_gap_with_spin_orbit_eV": 5.33}, "measured": ["Measured: band gap 4.6 eV.", "Measured: band gap 4.71 eV (UV absorption edge).", "Measured: smallest direct gap 4.9 eV (298 K)."], "ground_state": {"method": "r²SCAN", "program": "dft", "energy_above_hull_meV_per_atom": 0, "band_gap_eV": 4.36, "band_gap_with_spin_orbit_eV": 4.23, "magnetic_order": "none"}, "notes_on_the_results": {"notes": ["At their nearest, the two edges' k-points lie 0.22 Å⁻¹ apart.", "The remaining notes are on the crystal's structure and ground state.", "Learned potentials relaxed some other structures of this formula and put them higher, and DFT didn't calculate them, so one may still be lower."]}, "run_times": {"this_property": ["HSE06 single point with band energies, 2 runs (10 atoms, bands at 3 k-points): 14 s (4×4×4 k-mesh) and 22 s (50 k-points) on 16 vCPUs (AMD EPYC).", "HSE06+SOC single point with band energies (10 atoms, 50 k-points, bands at 3 k-points): 46 s on 16 vCPUs (AMD EPYC).", "Together these used 22 vCPU-minutes."]}}